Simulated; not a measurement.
{"material": "A free film of tetragonal (P4₂/nmc) HfO2 with (100) faces, 8 layers of cations thick, at its crystal's own lattice, with 3 × (H2O taken up) on each face of the cell", "series": ["A free film of tetragonal (P4₂/nmc) HfO2 with (100) faces, 8 layers of cations thick, at its crystal's own lattice, with both faces ended alike. What changes is the ending.", "A free film of HfO2 with faces that come from the fluorite cube's {110}, 8 layers of cations thick, at its crystal's own lattice, with 3 × (H2O taken up) on each face of the cell. What changes is the phase and its face.", "A free film of tetragonal (P4₂/nmc) HfO2 with (100) faces, 8 layers of cations thick, at its crystal's own lattice, with n × (H2O taken up) on each face of the cell. What changes is the number n.", "A free film of a compound in the phase tetragonal (P4₂/nmc) with (100) faces, 8 layers of cations thick, at its crystal's own lattice, with 3 × (H2O taken up) on each face of the cell. What changes is the compound."], "method": "Plane-wave PAW DFT in VASP 6.6.1, with static nuclei and a 600 eV cutoff, on a neutral periodic film of Hf16O38H12 with 14 Å of vacuum and a dipole correction. It was cut from the crystal's r²SCAN+rVV10 structure (indexed on a cell of 3.565, 3.565 and 5.157 Å at 90.0°, 90.0° and 90.0°), with a face of 5.157 × 7.131 Å at 90.0°. Energies are on a 2×1 k-mesh that is shifted off Γ. Levels are on a 2×2 one with Γ, which can miss a band's edge, and so are HSE06's energies, as differences from r²SCAN+rVV10's. One-shot HSE06 is HSE06's energy and levels on r²SCAN+rVV10's orbitals, without self-consistency. There is no vibrational energy, substrate or electrode. The learned potential PET-MAD, with an electrostatic term of ours, relaxed 863 arrangements of a face on 2 cuts of the crystal, with the inside held, and then 64 whole films. It also relaxed 6 starts made from the forms that like films take at another thickness or strain, in a smaller cell or in a like compound. With steps from PET-MAD, r²SCAN+rVV10 relaxed 6 structures, and this is the lowest that keeps the phase. The others ended +0.02, +0.03, +0.12, +0.20 and -0.66 eV from it. No larger cell was searched, and no other phase unless this film or a like one fell into it. Every atom was free, with no symmetry. The other functionals' values are single points on that structure and on its crystal's. By our own marks, a film keeps its phase if at most a twentieth of its middle layers' bonds break, as few are new, and as vectors they lie within 0.3 Å of the crystal's on average, and keep 40% of the differences between their lengths. A bond that moves by over 1.2 Å counts as broken.", "known_errors": ["r²SCAN+rVV10's adsorption energies of water, with no vibrations, against 10 heats measured on oxides' powders: 39% off on average (our mark is 25%), and 10 are too large in size; the changes between them are 59% off (mark 50%), and 26 of 33 go the right way. This missed our marks.", "r²SCAN+rVV10's adsorption energies of water and ammonia, with no vibrations, against 6 from thermal desorption off single faces of TiO2 and MgO: 24% off on average (our mark is 25%), and 5 are too large in size; the changes between them are 40% off (mark 50%), and 6 of 6 go the right way. This met our marks.", "r²SCAN+rVV10's surface energies with water, against 7 measured on powders: 62% off on average (our mark is 25%), and 0 are too large in size; the changes between them are 92% off (mark 50%), and 13 of 17 go the right way. This missed our marks.", "The crystals' ionisation energies in HSE06, one-shot or self-consistent, against 9 from photoemission on oxides and GaN: 7% off on average (our mark is 10%), and 3 are too large in size; the changes between them are 71% off (mark 50%), and 24 of 27 go the right way. This missed our marks.", "A search with twice the effort, from another seed, found a lower form, by over 0.02 J/m², in 3 of 34 films with an ending or moved ions that keep their phase. The largest gain was 0.09 J/m², or 8% of their mean surface energy.", "The records give the forms so found, but a film with no such start may have missed as much.", "With hydrogen on the faces, the levels depend on which of several nearly tied arrangements is lowest. In 33 of our first 94 watered films with several forms, those within 0.1 eV of each other differed by over 0.5 eV in the vacuum's step, and by up to 1.9 eV, or 30% of an ionisation energy.", "In PBEsol, Quantum ESPRESSO's energies for each area differ from VASP's by 1.1% on average, in 82 of our bare films.", "On average over the 348 of our bare HfO2 films that had both, one-shot HSE06 differs from self-consistent HSE06 by 0.3% in the energy for each area, +0.05 eV (+0.6%) in the ionisation energy and +0.13 eV (+2.5%) in the gap.", "Another code, our DFT code, with its own PAW files, puts the polar, antipolar and tetragonal crystals' r²SCAN+rVV10 energies over the monoclinic's within 2.1 meV per cation of VASP's, and within 3.5%."], "doubts": ["Some of these results are doubtful; see the notes after them."], "thickness_at_the_crystal's_density_nm": 1.43, "r²SCAN+rVV10_phase": "Of the 96 bonds that its middle has as cut, it has broken 2, and it has made 0 new. As vectors they lie 0.19 Å from the crystal's, and have 89% of the differences between their lengths. The coordination there is 6.7. So it keeps its phase. It is only metastable, as another film that was found lies 0.66 eV a cell (41 meV per cation) lower in r²SCAN+rVV10, at the same lattice. Of the 96 bonds that that one's middle has as cut, it has broken 10, and it has made 0 new. As vectors they lie 0.59 Å from the crystal's, and have -13% of the differences between their lengths. The coordination there is 6.6. So it has left its phase, as it was cut. Of the compound's crystals that we calculated, each turned and strained to fit, the nearest to its middle is polar orthorhombic (Pca2₁), with the atoms a root-mean-square 0.24 Å off, and the next is rhombohedral (R3), at 0.31 Å. That is no close fit.", "energies": {"about": "The film's energy over that of its crystal and the gases, for the area of its two faces, so it's their mean. The cell takes up 6 H2O, as free molecules at 0 K.", "surface_energy_J_per_m2": {"r²SCAN+rVV10": -0.168, "r²SCAN": -0.253, "PBEsol": -0.322, "LDA": -0.538, "one-shot HSE06": -0.187}, "the_compound's_usual_phase": "monoclinic (P2₁/c)", "the_film's_energy_over_that_phase's_crystal_and_the_gases_meV_per_cation": {"r²SCAN+rVV10": 79.7, "r²SCAN": 75.0, "PBEsol": 42.4, "LDA": -39.8, "one-shot HSE06": 101.8}, "its_own_crystal's_part_of_that_meV_per_cation": {"r²SCAN+rVV10": 127.8, "r²SCAN": 147.5, "PBEsol": 134.8, "LDA": 114.6, "one-shot HSE06": 155.5}, "coverage": "8.16 × (H2O taken up) per nm²", "energy_of_the_change_from_the_bare_film_eV": {"for": "each (H2O taken up)", "r²SCAN+rVV10": -1.384, "r²SCAN": -1.223, "PBEsol": -1.187, "LDA": -1.553, "one-shot HSE06": -1.043, "methods_agree_on_the_sign": "yes"}}, "r²SCAN+rVV10_stress": {"about": "The film's stress beyond its crystal's, as the mean of its two faces. It's positive where a face would shrink, and x is along the cell's first axis.", "surface_stress_N_per_m": {"xx": -0.39, "yy": 2.71, "xy": -0.71}}, "levels_eV": {"the_top's_vacuum_over_the_bottom's": {"r²SCAN+rVV10": -0.01, "r²SCAN": -0.01, "PBEsol": -0.01, "LDA": -0.01}, "about_the_edges": "Against the vacuum beside each face. The film's own edges are its last filled and first empty levels, wherever in the film they lie. The crystal's edges are those of the bulk, placed by the mean potential at the middle layers' cations, so they leave out surface states and confinement.", "the_film's_own_edges": {"r²SCAN+rVV10": {"top": {"ionisation_energy": 6.49, "electron_affinity": 1.57}, "bottom": {"ionisation_energy": 6.5, "electron_affinity": 1.59}, "gap": 4.92}, "one-shot HSE06": {"top": {"ionisation_energy": 7.23, "electron_affinity": 1.12}, "bottom": {"ionisation_energy": 7.24, "electron_affinity": 1.13}, "gap": 6.11}}, "the_crystal's_edges": {"r²SCAN+rVV10": {"top": {"ionisation_energy": 6.55, "electron_affinity": 1.38}, "bottom": {"ionisation_energy": 6.56, "electron_affinity": 1.39}, "gap": 5.17}, "one-shot HSE06": {"top": {"ionisation_energy": 7.26, "electron_affinity": 0.92}, "bottom": {"ionisation_energy": 7.27, "electron_affinity": 0.93}, "gap": 6.34}}}, "r²SCAN+rVV10_structure": {"about": "Coordinations are Hoppe's effective ones, with their weighted bond lengths. An anion's charge is Bader's, with its hydrogens'. A face's anions are those down to 1.2 Å under its outer layer of cations.", "space_group_within_0.05_A": "P-1", "its_cut_leaves_two_like_faces": true, "the_crystal": {"coordination": 6.8, "bond_A": 2.143, "bader_charge_e": 2.67, "anions": ["8 O on 4 cations at 2.21 Å, -1.34 e"]}, "layers_of_cations_from_the_top": {"coordination": [6.4, 7.1, 6.7, 6.8, 6.8, 6.7, 7.1, 6.4], "bond_A": [2.107, 2.155, 2.142, 2.147, 2.147, 2.142, 2.155, 2.107], "bader_charge_e": [2.64, 2.68, 2.67, 2.68, 2.68, 2.67, 2.68, 2.64]}, "spacings_between_them_A": [1.501, 1.978, 1.683, 1.87, 1.682, 1.98, 1.501], "their_changes_from_the_crystal's_percent": [-15.8, 11.0, -5.6, 4.9, -5.7, 11.1, -15.8], "each_face's_anions_and_any_foreign_ones_inside": {"top": ["3 O on 3 cations at 2.10 Å, -1.32 e", "1 OH on 1 cation at 2.05 Å, -0.69 e", "1 OH on 2 cations at 2.21 Å, -0.70 e", "1 OH2 on 0 cations, +0.00 e", "1 OH2 on 1 cation at 2.24 Å, +0.01 e"], "bottom": ["3 O on 3 cations at 2.10 Å, -1.32 e", "1 OH on 1 cation at 2.05 Å, -0.69 e", "1 OH on 2 cations at 2.21 Å, -0.70 e", "1 OH2 on 0 cations, +0.00 e", "1 OH2 on 1 cation at 2.24 Å, +0.01 e"]}, "cell_A": [[5.157, 0.0, 0.0], [0.0, 7.131, 0.0], [0.0, 0.0, 31.6]], "fractional_positions": {"H": "0.9651 0.2666 0.7784; 0.6999 0.7033 0.7778; 0.2402 0.7706 0.7722; 0.0606 0.9543 0.7629; 0.5171 0.5819 0.7505; 0.6362 0.9696 0.7276; 0.8586 0.2859 0.2724; 0.9783 0.6741 0.2495; 0.4347 0.3017 0.2371; 0.2550 0.4855 0.2278; 0.7954 0.5527 0.2223; 0.5305 0.9893 0.2216", "O": "0.5258 0.6529 0.7770; 0.0706 0.8134 0.7606; 0.0168 0.1856 0.7556; 0.2971 0.5120 0.7029; 0.7115 0.9313 0.7011; 0.8127 0.5095 0.6987; 0.2245 0.0117 0.6890; 0.8116 0.2316 0.6460; 0.3224 0.7358 0.6400; 0.3184 0.2774 0.6394; 0.8187 0.7597 0.6387; 0.2185 0.0025 0.5891; 0.6986 0.4859 0.5876; 0.7171 0.0118 0.5834; 0.1882 0.5061 0.5771; 0.2957 0.2439 0.5302; 0.7949 0.7451 0.5287; 0.7945 0.2601 0.5274; 0.2969 0.7621 0.5266; 0.1995 0.4940 0.4734; 0.7019 0.9959 0.4725; 0.7015 0.5109 0.4713; 0.2007 0.0121 0.4698; 0.3078 0.7499 0.4229; 0.7790 0.2443 0.4166; 0.7974 0.7699 0.4123; 0.2776 0.2536 0.4109; 0.6767 0.4963 0.3612; 0.1768 0.9787 0.3606; 0.1729 0.5201 0.3600; 0.6836 0.0244 0.3540; 0.2708 0.2444 0.3109; 0.6826 0.7466 0.3013; 0.7838 0.3246 0.2988; 0.1982 0.7440 0.2971; 0.4789 0.0704 0.2444; 0.4247 0.4426 0.2394; 0.9695 0.6032 0.2231", "Hf": "0.0699 0.2788 0.6948; 0.0556 0.7500 0.6911; 0.5621 0.5054 0.6492; 0.5140 0.0042 0.6417; 0.0052 0.2542 0.5840; 0.0132 0.7566 0.5816; 0.4977 0.5017 0.5305; 0.5066 0.0036 0.5286; 0.9898 0.2525 0.4714; 0.9984 0.7544 0.4694; 0.4829 0.4996 0.4184; 0.4908 0.0019 0.4160; 0.9815 0.2519 0.3583; 0.9333 0.7506 0.3508; 0.4397 0.5060 0.3089; 0.4254 0.9773 0.3052"}}, "notes_on_the_results": {"doubts": ["Any faces with which it leaves its phase are passed over, so its faces needn't be those that it has at other thicknesses.", "No barrier towards the lower film was calculated, so this one may only rest on a shoulder on the way there.", "Some of its molecules are on no cation, and can turn at little cost, so its levels and the vacuum's step are those of just one of many nearly tied arrangements.", "The bare film leaves this phase, so the energy of the change from it includes that, and is only rough. "]}, "run_times": ["a crystal's r²SCAN+rVV10 relaxation in VASP, with steps from PET-MAD, 6 runs (12 atoms): 264 to 519 s each on 8 vCPUs (AMD EPYC).", "a search of the faces with the learned potential PET-MAD, 6 runs (48 to 66 atoms): 226 to 731 s each on 16 vCPUs (AMD EPYC, Intel Xeon).", "a film's r²SCAN+rVV10 relaxation in VASP, with steps from PET-MAD, 13 runs (48 to 66 atoms): 599 to 2,227 s each on 16 vCPUs (AMD EPYC, Intel Xeon).", "relaxations with the learned potential PET-MAD, 6 runs (48 to 66 atoms): 29 to 108 s each on 8 vCPUs (AMD EPYC, Intel Xeon).", "a film's single points in VASP, in r²SCAN+rVV10, r²SCAN, PBEsol and the LDA, with Bader's charges by critic2, 2 runs (48 to 66 atoms): 603 to 909 s each on 16 vCPUs (AMD EPYC).", "a film's one-shot HSE06 single point in VASP, after one in r²SCAN+rVV10, 2 runs (48 to 66 atoms): 631 to 1,075 s each on 16 vCPUs (AMD EPYC).", "a crystal's single points in VASP, in r²SCAN+rVV10, r²SCAN, PBEsol and the LDA, with Bader's charges by critic2, 2 runs (12 atoms): 150 to 288 s each on 8 vCPUs (AMD EPYC).", "a crystal's one-shot HSE06 single point in VASP, after one in r²SCAN+rVV10, 3 runs (12 atoms): 135 to 212 s each on 8 vCPUs (AMD EPYC).", "a crystal's r²SCAN+rVV10 relaxation in VASP, with steps from PET-MAD, 3 runs (12 to 24 atoms): 415 to 482 s each on 16 vCPUs (AMD EPYC).", "a crystal's single points in VASP, in r²SCAN+rVV10, r²SCAN, PBEsol and the LDA, with Bader's charges by critic2 (12 atoms): 176 s on 16 vCPUs (AMD EPYC).", "a film's HSE06 single point in VASP, after one in r²SCAN+rVV10 (48 atoms): 2,950 s on 32 vCPUs (AMD EPYC).", "a crystal's HSE06 single point in VASP, after one in r²SCAN+rVV10 (12 atoms): 969 s on 32 vCPUs (AMD EPYC).", "a molecule's r²SCAN+rVV10 relaxation in VASP, and its single points in the other functionals (3 atoms): 457 s on 16 vCPUs (AMD EPYC)."]}